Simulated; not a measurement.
{"formula": "CuScSnTe3", "space_group": "C2/m", "property": "Mössbauer parameters", "of": {"nucleus": "119Sn"}, "method": {"name": "r²SCAN+rVV10", "program": "dft", "known_error": "In our tests its isomer shifts missed 27 measured ones by 0.12 mm/s on average, and its splittings were typically a quarter off, and too large for tin(II)."}, "notes": ["The parameters are for atoms at rest. Velocities are for the γ ray of 23.87 keV. The splitting has the sign of eQVzz, for the excited level's tabulated quadrupole moment Q of −132 mb (Stone, IAEA, INDC(NDS)-0833, 2021).", "The isomer shift is against CaSnO₃ or SnO₂, from the density at the nucleus by a straight line that is fitted to the measured shifts of 27 sites. How well it ranks similar crystals hasn't been tested.", "Spin–orbit coupling is left out, which can move the gradients at and beside Sn and Te. In our tests it moved some heavy elements' by next to nothing, and Bi's in Bi₂Se₃ by over half.", "The remaining notes are on the crystal's structure and ground state.", "r²SCAN+rVV10 puts Cu's and Ag's filled d levels too high, so such a compound's gap is typically 0.6 to 1.1 eV too narrow, and can close."], "values": {"sites": {"Sn": {"isomer_shift_mm_per_s": 3.64, "quadrupole_splitting_mm_per_s": -0.63, "Vzz_1e21_V_per_m2": 7.3, "asymmetry": 0.51, "Vzz_axis": "at 88° to its shortest bond (to Te)"}}}, "structure": {"cell": {"a": 19.02, "b": 4.162, "c": 8.373, "beta": 102.24}, "sites": [["Cu", "4i", 0.0441, 0, 0.705], ["Sc", "4i", 0.3405, 0, 0.4152], ["Sn", "4i", 0.3753, 0, 0.9277], ["Te", "2a", 0, 0, 0], ["Te", "2d", 0, 0.5, 0.5], ["Te", "4i", 0.1796, 0, 0.3537], ["Te", "4i", 0.1794, 0, 0.8303]], "relaxed_in": "r²SCAN+rVV10", "starting_structure": "a calculated one from the Open Quantum Materials Database"}, "ground_state": {"method": "r²SCAN+rVV10", "program": "dft", "energy_above_hull_meV_per_atom": 102, "magnetic_order": "none"}, "notes_on_the_results": {"notes": ["By Löwdin's projections, Sn's valence shell holds 1.90 s and 1.86 p electrons, of which the p orbital along the axis of Vzz holds 0.57 electrons, and the two across it 0.64 each on average. These counts move charge from anions to cations, so they compare only between sites with like neighbours, and to about 0.03 electron. In our tests an imbalance of under 0.2 electron followed the gradient poorly. In a few test crystals an s electron was worth about +3.6 mm/s of shift, and a p electron −0.4."]}, "run_times": {"this_property": ["r²SCAN+rVV10 single point with electric field gradients (12 atoms, 135 k-points): 20 s on 16 vCPUs (Intel Xeon).", "r²SCAN+rVV10 single point (12 atoms, 135 k-points): 17 s on 16 vCPUs (Intel Xeon).", "Together these used 9.9 vCPU-minutes."]}}